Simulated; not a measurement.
{"formula": "Ti3Ag2", "space_group": "I4/mmm", "property": "magnetic moments under pressure", "method": {"name": "r²SCAN, from cells of slightly less and more volume with the shape and atoms relaxed, at 0 K", "program": "dft", "known_error": "In our tests of r²SCAN on three strongly magnetic metals, the net moment's fall with pressure was within 12% of the measured one in two of them, but three times too small in YFe₂, and in 29 crystals whose d ln m/d ln V was 1 or more, another meta-GGA found no magnetic order in half, and typically differed by a factor of two in the rest."}, "notes": ["The remaining notes are on the crystal's structure and ground state.", "r²SCAN can give a metal moments that are too large, or that the real one lacks, and can choose the wrong order."], "values": {"log_moment_slope_with_log_volume": 1.45, "hydrostatic_bulk_modulus_GPa": 117}, "structure": {"cell": {"a": 3.295, "c": 15.786}, "sites": [["Ti", "2a", 0, 0, 0], ["Ti", "4e", 0, 0, 0.3976], ["Ag", "4e", 0, 0, 0.1992]], "relaxed_in": "r²SCAN", "starting_structure": "a calculated one from the Alexandria database"}, "ground_state": {"method": "r²SCAN", "program": "dft", "energy_above_hull_meV_per_atom": 46, "magnetic_order": "ferrimagnetic"}, "notes_on_the_results": {"notes": ["With 2% less and more volume (steps of 0.02 in ln V), and the shape and atoms relaxed, in the same magnetic order, the pressure changes by +2.44 and −2.23 GPa, which is a bulk modulus of 117 GPa. Each 1% of volume changes a by 0.36% and c by 0.28%.", "The integral of the spin density's size, which is 0.48 μB per atom, changes by −2.96% when squeezed and by +2.83% when stretched, so d ln m/d ln V is 1.45. The net moment changes by +0.011 and −0.013 μB per formula unit."]}, "run_times": {"this_property": ["r²SCAN relaxation in a fixed cell, 8 runs (10 atoms, 576 k-points, spin-polarised): from 19 s to 50 s (both of those: 2 steps) on 16 vCPUs, summing to 4.6 min."]}}